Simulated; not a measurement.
{"formula": "La2CoGe", "space_group": "P2_1/m", "property": "orbital make-up of the electronic states", "method": {"name": "r²SCAN, with Löwdin's projections of the states", "program": "our DFT code", "known_error": "In our tests on 61 crystals, our DFT code and VASP agreed within 0.05 eV on a centre and 1 point on a share nine times in ten, but another choice of orbitals often changes a share by 10 to 60% of itself, and typically moves a centre by 0.1 eV, or by 0.3 for an early metal's d and 0.7 for a metal's p."}, "notes": ["Our DFT code projects the states on free atoms' orbitals, made orthogonal by Löwdin's method, and our own script averages over energy, so counts and shares are approximate.", "A shell's centre is the mean energy of the middle 80% of its filled states, over all its element's atoms, and its marks are the means around their 10% and 90% points. Its count includes its share of the bonds, so a formally empty shell has one too.", "Energies are from the Fermi level, and states are counted down to −12 eV, or −17 for La 5d, Ge 4s and Ge 4p. A shell may have gaps between its marks, so its centre is a mean and needn't be a level. Weight in a distant band can pull a mark far out, and the centre too.", "Densities of states are of both spins, and are converged to about 5%, except beside narrow peaks and in dips. Those at the Fermi level are averaged over about 0.1 eV, so beside a steep edge they take in its tail.", "The rest of the states lies in shells that aren't named, such as most elements' outer s, or in no orbital, as between the atoms. Most metals' empty p shells aren't projected on, so their neighbours' counts and shares take in part of that weight.", "The d shell of La is wide enough to take in part of the neighbours' states, so its weight in the filled states and at the Fermi level can be too high.", "The f shell of La is empty in the free atom, so its count is mixed in from other states, and its weight in the filled states and at the Fermi level depends much on the projection.", "The remaining notes are on the crystal's structure and ground state.", "r²SCAN puts the magnetic metals Cr, Fe and Co too low in energy beside many of their compounds, so one that has been made can seem unstable, most of all where that element is among its competing phases.", "r²SCAN can give a metal moments that are too large, or that the real one lacks, and can choose the wrong order."], "caution": "The crystal's structure or ground state is in some doubt; see the notes after the results.", "values": {"filled_shells": {"La 5d": {"electrons_per_atom": 2.2, "centre_eV": -1.7, "lower_mark_eV": -5.3, "upper_mark_eV": -0.4}, "La 4f": {"electrons_per_atom": 0.2, "centre_eV": -1.22, "lower_mark_eV": -3.4, "upper_mark_eV": -0.2}, "Co 3d": {"electrons_per_atom": 7.8, "centre_eV": -1.96, "lower_mark_eV": -3.1, "upper_mark_eV": -0.8}, "Ge 4s": {"electrons_per_atom": 1.4, "centre_eV": -8.17, "lower_mark_eV": -8.5, "upper_mark_eV": -6.2}, "Ge 4p": {"electrons_per_atom": 3.0, "centre_eV": -1.99, "lower_mark_eV": -3.6, "upper_mark_eV": -0.6}}, "states_at_the_fermi_level_per_eV_per_atom": 0.67, "mean_states_per_eV_per_atom_in_ranges_from_the_fermi_level": {"−1.5 to 0 eV": 1.17, "−0.3 to 0 eV": 0.67, "0 to 0.3 eV": 0.85, "0 to 1.5 eV": 1.01}, "shares_at_the_fermi_level_percent": {"La 5d": 51, "Co 3d": 18, "Ge 4p": 12, "La 4f": 5, "Ge 4s": 1, "the rest": 12}, "states_at_the_fermi_level_per_eV_per_atom_of_its_element": {"La 5d": 0.69, "La 4f": 0.07, "Co 3d": 0.48, "Ge 4s": 0.025, "Ge 4p": 0.33}}, "structure": {"cell": {"a": 6.152, "b": 4.292, "c": 8.437, "beta": 111.31}, "sites": [["La", "2e", 0.1935, 0.25, 0.4178], ["La", "2e", 0.7108, 0.25, 0.9402], ["Co", "2e", 0.1586, 0.25, 0.7798], ["Ge", "2e", 0.6413, 0.25, 0.2928]], "relaxed_in": "r²SCAN", "starting_structure": "a guess, made by putting other elements into a known structure and scaling its cell"}, "ground_state": {"method": "r²SCAN", "program": "our DFT code", "energy_above_hull_meV_per_atom": 170, "magnetic_order": "antiferromagnetic", "kind_of_order_is_decided_in_this_method": false}, "notes_on_the_results": {"notes": ["Within 1.5 eV of the Fermi level the density of states, per eV and atom and averaged over about 0.1 eV, is highest (1.50) at −0.90 eV. It stays above half of that from −2.68 to −0.33 eV, which reaches beyond those 1.5 eV. Within 1.5 eV of the Fermi level it is lowest (0.63) at −0.05 eV.", "The remaining notes are on the crystal's structure and ground state.", "Started from a learned potential's guess instead, DFT relaxes the crystal into another form, with space group P2_1/m and 25.95 Å³ per atom, which is 9 meV per atom lower, and which the energy above the hull doesn't count.", "A non-collinear magnetic order, of which none was calculated, is likely to be lower."]}, "run_times": {"this_property": ["Our DFT code, r²SCAN single point with density of states (8 atoms, 240 k-points, 1,620-point k-mesh for the density of states, spin-polarised): 3.4 min on 16 vCPUs (AMD EPYC)."]}}